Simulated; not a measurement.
{"material": "amorphous SiO₂/largely crystalline HfO₂ with an oxide layer of 50% Ac and 50% P", "family": "dipole layers between amorphous silica and largely crystalline hafnia", "design": {"dopant": "P", "codopant": "Ac", "share": 50}, "added_cations_1e14_per_cm2": {"Ac": 3.63, "P": 3.63}, "method": "Learned potentials made this structure. NEP89 quenched the two films, and PET-MAD relaxed them, and then, with every mass set to 25 u, melted the middle of the stack at 5000 K, held it at 3200 K for 4.5 ps, cooled it to 1400 K in 9 ps and then to 100 K, and relaxed it. r²SCAN at 500 eV (PAW, Γ point, dipole correction) then relaxed it for up to 12 steps, towards 0.12 eV/Å. Atoms tagged 0 stayed where the potentials put them, and those tagged 2 moved as one body. The undoped stacks' and crystalline oxides' values were calculated beforehand in the DFT code, with the same PAW files. A threshold shift is the vacuum step of a blank, which is the same stack with a layer of HfO₂, less this stack's. In trials with P alone, no chain of bonds joined the silica to the hafnia in 3 of 16 cells. The shift of such a cell is that of two separate faces with the oxide between them, and not of a bonded gate stack.", "check_against_measurements": "This method missed its check: for six elements, differences between mean shifts were 0.32 V off, where 0.25 was allowed and predicting no change gives 0.44. That supports a large change's direction, and not its size. The other quantities are unchecked. No measured shift was compared for Ac. No measured shift was compared for P.", "limits": "There is no silicon channel, gate metal or fixed charge, and the layer was put at the interface by hand. The potentials have no explicit long-range electrostatics. PET-MAD's energies favour large dipoles more than r²SCAN's do, so it probably exaggerates differences between layers. The slab's free faces can set its gap. The melt's height is fixed by an assumed volume for each oxide, which the added thickness mostly repeats.", "note": "This is one small glass. Its step scatters from glass to glass by 0.6 to 1.2 V, depending on the layer, so only the mean of many is a prediction. A state's shares are as the DFT code divides it among the atoms, and another division would give other shares.", "zero_of_the_shifts": "The blank only adds HfO₂ to HfO₂, which should shift nothing, yet its vacuum step lies 0.26 ± 0.05 V from that of the stack with no layer, for an unknown cause. So the zero of these shifts is unsure by about that much, and those from the blank were mostly more negative than the measured ones.", "threshold_shift_of_all_cells_V": {"mean": -0.328, "standard_error": 0.091, "cells": 127, "mean_from_the_stack_with_no_layer": -0.067}, "r2SCAN": {"vacuum_step_hafnia_less_silica_eV": -2.295, "slab_gap_eV": 2.957, "highest_filled_state_shares": {"O": 0.94, "Si": 0.03, "Hf": 0.0, "Ac": 0.03, "P": 0.0}, "lowest_empty_state_shares": {"O": 0.4, "Si": 0.0, "Hf": 0.6, "Ac": 0.0, "P": 0.0}, "threshold_shift_V": 0.504, "largest_force_left_eV_per_angstrom": 0.075, "dopants": {"Ac": {"effective_coordination_number": 5.04, "oxygen_bond_angstrom": 2.505, "share_of_its_oxygens_on_Si": 0.38, "share_of_its_oxygens_on_Hf": 0.19}, "P": {"effective_coordination_number": 3.92, "oxygen_bond_angstrom": 1.543, "share_of_its_oxygens_on_Si": 0.19, "share_of_its_oxygens_on_Hf": 0.38}}, "Si_O_Si_bridges": 44, "oxygens_on_one_Si": 8, "O_O_bonds": 0}, "structure_from_the_learned_potentials": {"cell_angstrom": [10.5, 10.5, 30.0], "elements": "O O Si O Si O Si O O O O Si O Si O O Si O O O O O O Si O O O O Si O O O Si Si Si O O Si O O Si O Si O O Si Si O O Si O Si Si O Si Si O O O O O O O O O O O Si O O Si Si Hf O O Hf O Hf Hf O O O O O O Hf O Hf O O O O O Hf Hf O Hf Hf O O Hf Hf O O Hf Hf Hf O O Hf O Hf O O O O O O Hf Hf O O O Hf O Hf O O O O O O O O O O O O Hf O O O Hf Hf O O O O O O O O O O Ac Ac O P Ac P O O O O Ac O P P", "tags": "111000110001001010101111110011110111101001001100010100001011100110110101222222112212222211212222122111211211212111222212121211211121111121121121111111111111111111111111", "positions_angstrom": [[6.775, 5.403, 10.483], [3.05, 4.043, 10.539], [10.399, 5.465, 11.74], [10.055, 2.446, 8.91], [4.059, 4.326, 5.96], [10.076, 6.903, 7.752], [2.963, 4.931, 11.874], [9.134, 1.73, 12.521], [9.13, 8.247, 5.873], [6.52, 6.773, 7.715], [8.006, 0.011, 5.805], [2.946, 8.015, 9.969], [5.602, 4.932, 5.894], [1.937, 6.441, 5.652], [1.363, 7.697, 9.66], [5.473, 0.71, 6.542], [5.181, 6.049, 10.372], [7.048, 4.171, 7.947], [4.371, 5.834, 11.827], [9.766, 10.467, 7.658], [8.991, 0.468, 10.15], [5.597, 7.632, 9.94], [3.585, 9.252, 9.043], [3.459, 0.389, 9.193], [6.719, 2.66, 10.105], [9.563, 6.856, 11.828], [3.003, 5.303, 5.114], [2.064, 6.485, 7.277], [9.425, 0.345, 11.696], [0.927, 2.511, 13.933], [10.04, 4.777, 10.305], [3.496, 6.432, 9.53], [3.913, 1.186, 6.386], [8.378, 7.934, 11.494], [6.524, 4.114, 9.486], [2.699, 1.537, 12.479], [1.514, 4.26, 8.746], [9.46, 9.825, 6.168], [4.947, 4.68, 9.346], [7.665, 1.368, 8.0], [1.809, 9.397, 5.91], [8.05, 8.026, 9.87], [6.841, 5.403, 6.892], [6.835, 9.361, 7.918], [8.865, 9.39, 12.16], [0.409, 3.553, 9.69], [6.793, 7.977, 8.774], [0.389, 10.054, 5.384], [3.007, 0.001, 5.677], [5.738, 1.755, 11.111], [3.948, 2.685, 5.668], [3.115, 4.715, 8.996], [1.074, 7.456, 8.113], [0.328, 6.162, 5.347], [9.141, 1.09, 8.674], [9.542, 6.713, 6.225], [5.253, 2.802, 12.21], [3.537, 4.511, 7.441], [4.686, 1.01, 10.042], [6.388, 0.517, 11.925], [9.93, 4.389, 12.866], [3.166, 1.264, 7.832], [1.465, 8.93, 7.472], [0.889, 2.702, 11.013], [3.194, 8.377, 11.476], [2.218, 7.992, 5.148], [1.04, 9.081, 17.259], [9.813, 2.897, 13.527], [8.254, 5.712, 6.112], [2.106, 0.616, 10.011], [6.946, 0.243, 7.048], [1.554, 1.271, 11.336], [9.831, 8.802, 24.449], [2.828, 2.305, 22.88], [8.076, 4.709, 24.875], [8.08, 0.895, 23.36], [9.826, 2.307, 22.877], [4.578, 0.895, 23.363], [4.427, 5.2, 19.505], [8.136, 1.064, 21.158], [2.828, 7.553, 22.863], [1.079, 9.947, 24.881], [10.175, 4.024, 19.57], [8.082, 9.951, 24.881], [9.83, 5.026, 23.061], [6.33, 8.804, 24.453], [6.328, 10.28, 23.071], [1.081, 6.14, 23.343], [0.994, 6.495, 17.362], [9.707, 9.091, 19.121], [4.576, 9.95, 24.886], [8.145, 6.38, 21.232], [9.834, 7.553, 22.861], [2.83, 3.558, 24.461], [6.329, 3.562, 24.456], [8.077, 2.265, 24.832], [2.901, 2.354, 20.663], [9.828, 3.559, 24.459], [9.831, 10.28, 23.065], [4.58, 8.921, 21.015], [4.624, 10.274, 19.442], [8.214, 5.182, 19.5], [4.581, 2.263, 24.837], [7.89, 3.54, 20.584], [6.334, 7.706, 20.778], [1.08, 0.894, 23.359], [9.766, 2.339, 20.646], [1.129, 9.017, 20.735], [1.079, 7.504, 24.819], [9.783, 7.844, 20.746], [1.08, 4.703, 24.877], [1.048, 5.527, 19.187], [4.815, 3.509, 20.466], [8.04, 8.9, 20.99], [6.329, 5.026, 23.055], [8.082, 7.511, 24.814], [6.325, 2.306, 22.876], [2.831, 5.023, 23.063], [2.872, 7.85, 20.721], [8.08, 6.144, 23.341], [6.294, 8.976, 19.207], [4.581, 4.707, 24.877], [2.486, 4.052, 19.607], [2.829, 8.802, 24.451], [1.082, 1.604, 21.211], [8.039, 10.222, 19.364], [1.075, 2.26, 24.834], [4.466, 6.369, 21.212], [1.098, 6.42, 21.053], [6.322, 1.046, 19.285], [6.331, 7.556, 22.862], [6.199, 1.83, 16.636], [2.95, 6.528, 19.128], [6.28, 4.75, 15.409], [2.875, 3.982, 13.212], [6.318, 6.078, 19.532], [4.583, 7.51, 24.814], [6.539, 10.432, 15.083], [6.354, 2.27, 20.812], [2.829, 10.278, 23.067], [3.051, 9.046, 18.968], [4.543, 1.087, 21.194], [4.58, 6.142, 23.342], [1.051, 10.086, 19.002], [1.526, 5.727, 11.886], [7.454, 4.641, 17.67], [9.928, 1.038, 19.155], [2.028, 7.708, 15.48], [9.694, 6.501, 19.224], [7.126, 7.68, 12.509], [4.943, 5.202, 17.483], [3.365, 2.135, 14.807], [0.523, 0.195, 11.914], [9.967, 7.778, 15.774], [5.082, 9.087, 12.568], [7.671, 8.152, 14.956], [5.067, 10.129, 17.191], [6.347, 0.336, 16.587], [4.117, 7.824, 16.66], [2.489, 2.537, 13.696], [7.62, 10.238, 17.275], [8.765, 2.916, 14.697], [5.232, 8.111, 14.702], [2.78, 1.014, 19.21], [6.422, 2.59, 14.293], [6.648, 6.837, 16.738], [6.37, 5.315, 16.802], [0.832, 7.749, 16.431]]}, "structure_after_r2SCAN": {"cell_angstrom": [10.5, 10.5, 30.0], "elements": "O O Si O Si O Si O O O O Si O Si O O Si O O O O O O Si O O O O Si O O O Si Si Si O O Si O O Si O Si O O Si Si O O Si O Si Si O Si Si O O O O O O O O O O O Si O O Si Si Hf O O Hf O Hf Hf O O O O O O Hf O Hf O O O O O Hf Hf O Hf Hf O O Hf Hf O O Hf Hf Hf O O Hf O Hf O O O O O O Hf Hf O O O Hf O Hf O O O O O O O O O O O O Hf O O O Hf Hf O O O O O O O O O O Ac Ac O P Ac P O O O O Ac O P P", "tags": "111000110001001010101111110011110111101001001100010100001011100110110101222222112212222211212222122111211211212111222212121211211121111121121121111111111111111111111111", "positions_angstrom": [[6.776, 5.385, 10.486], [3.065, 4.031, 10.53], [10.411, 5.465, 11.722], [10.055, 2.446, 8.91], [4.059, 4.326, 5.96], [10.076, 6.903, 7.752], [2.974, 4.922, 11.865], [9.088, 1.72, 12.581], [9.13, 8.247, 5.873], [6.52, 6.773, 7.715], [8.006, 0.011, 5.805], [2.93, 8.018, 9.968], [5.602, 4.932, 5.894], [1.937, 6.441, 5.652], [1.349, 7.696, 9.659], [5.473, 0.71, 6.542], [5.196, 6.053, 10.377], [7.048, 4.171, 7.947], [4.37, 5.838, 11.814], [9.766, 10.467, 7.658], [8.983, 0.498, 10.157], [5.604, 7.63, 9.931], [3.565, 9.246, 9.024], [3.44, 0.377, 9.192], [6.678, 2.65, 10.08], [9.591, 6.863, 11.805], [3.003, 5.303, 5.114], [2.064, 6.485, 7.277], [9.391, 0.348, 11.707], [0.921, 2.523, 13.921], [10.028, 4.775, 10.296], [3.488, 6.442, 9.519], [3.913, 1.186, 6.386], [8.399, 7.923, 11.443], [6.508, 4.112, 9.48], [2.682, 1.539, 12.49], [1.518, 4.271, 8.756], [9.46, 9.825, 6.168], [4.947, 4.702, 9.332], [7.665, 1.368, 8.0], [1.809, 9.397, 5.91], [8.078, 8.018, 9.822], [6.841, 5.403, 6.892], [6.835, 9.361, 7.918], [8.849, 9.374, 12.115], [0.408, 3.556, 9.688], [6.793, 7.977, 8.774], [0.389, 10.054, 5.384], [3.007, 0.001, 5.677], [5.712, 1.747, 11.094], [3.948, 2.685, 5.668], [3.118, 4.737, 8.998], [1.074, 7.456, 8.113], [0.328, 6.162, 5.347], [9.141, 1.09, 8.674], [9.542, 6.713, 6.225], [5.21, 2.77, 12.204], [3.537, 4.511, 7.441], [4.678, 0.966, 10.047], [6.438, 0.554, 11.92], [9.913, 4.404, 12.854], [3.166, 1.264, 7.832], [1.465, 8.93, 7.472], [0.878, 2.713, 11.021], [3.169, 8.396, 11.467], [2.218, 7.992, 5.148], [1.083, 8.372, 17.05], [9.829, 2.923, 13.547], [8.254, 5.712, 6.112], [2.094, 0.624, 10.018], [6.946, 0.243, 7.048], [1.539, 1.279, 11.344], [9.805, 8.248, 24.218], [2.801, 1.751, 22.649], [8.05, 4.155, 24.645], [8.054, 0.341, 23.13], [9.799, 1.753, 22.646], [4.552, 0.341, 23.133], [4.38, 4.607, 19.29], [8.11, 0.485, 20.948], [2.802, 6.999, 22.633], [1.053, 9.393, 24.65], [10.139, 3.448, 19.371], [8.056, 9.397, 24.651], [9.803, 4.471, 22.83], [6.304, 8.25, 24.222], [6.302, 9.726, 22.841], [1.055, 5.586, 23.113], [1.005, 5.81, 17.126], [9.681, 8.508, 18.858], [4.55, 9.396, 24.656], [8.143, 5.806, 21.008], [9.808, 6.999, 22.63], [2.804, 3.004, 24.231], [6.302, 3.007, 24.226], [8.051, 1.711, 24.602], [2.872, 1.76, 20.422], [9.801, 3.005, 24.228], [9.804, 9.725, 22.834], [4.561, 8.343, 20.785], [4.608, 9.7, 19.186], [8.2, 4.604, 19.266], [4.554, 1.709, 24.606], [7.857, 2.947, 20.321], [6.303, 7.135, 20.538], [1.053, 0.34, 23.128], [9.733, 1.746, 20.399], [1.094, 8.439, 20.482], [1.053, 6.95, 24.589], [9.762, 7.269, 20.495], [1.053, 4.149, 24.646], [1.024, 4.923, 18.966], [4.781, 2.909, 20.235], [8.018, 8.322, 20.737], [6.303, 4.472, 22.825], [8.056, 6.957, 24.584], [6.298, 1.752, 22.646], [2.805, 4.469, 22.832], [2.849, 7.274, 20.486], [8.054, 5.59, 23.111], [6.263, 8.395, 18.977], [4.554, 4.153, 24.647], [2.455, 3.474, 19.432], [2.803, 8.248, 24.221], [1.05, 1.023, 21.001], [8.008, 9.636, 19.096], [1.049, 1.706, 24.603], [4.424, 5.796, 21.003], [1.066, 5.851, 20.842], [6.313, 0.464, 19.071], [6.305, 7.002, 22.632], [6.208, 1.346, 16.492], [2.916, 5.951, 18.918], [6.277, 4.481, 15.195], [2.856, 3.986, 13.208], [6.283, 5.465, 19.383], [4.557, 6.956, 24.584], [6.443, 10.012, 14.859], [6.327, 1.693, 20.578], [2.803, 9.724, 22.837], [3.022, 8.477, 18.758], [4.516, 0.501, 20.968], [4.554, 5.588, 23.112], [1.035, 9.477, 18.73], [1.532, 5.712, 11.854], [7.424, 4.17, 17.446], [9.895, 0.456, 18.921], [1.819, 7.032, 15.144], [9.682, 5.93, 18.984], [7.128, 7.592, 12.391], [4.894, 4.584, 17.305], [3.302, 2.139, 14.846], [0.493, 0.221, 11.928], [9.813, 7.112, 15.736], [5.116, 9.034, 12.554], [7.564, 7.565, 14.852], [5.004, 9.658, 17.001], [6.281, -0.147, 16.37], [3.915, 7.264, 16.382], [2.484, 2.546, 13.698], [7.55, 9.685, 17.027], [8.838, 2.95, 14.761], [5.14, 7.695, 14.56], [2.733, 0.438, 18.976], [6.587, 2.227, 14.145], [6.47, 6.407, 16.745], [6.302, 4.878, 16.642], [0.738, 7.059, 16.206]]}, "run_times": ["melt and quench of 2 cells with the learned potential PET-MAD, 64 runs (168 atoms): 2,144 to 7,727 s each on 4 vCPUs (AMD EPYC, Intel Xeon).", "r²SCAN relaxation, 127 runs (168 atoms): 392 to 2,006 s each on 16 vCPUs (AMD EPYC, Intel Xeon).", "HSE06 single point, 4 runs (168 atoms): 931 to 1,715 s each on 16 vCPUs (AMD EPYC, Intel Xeon)."]}